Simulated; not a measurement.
{"material": "amorphous Nb₀.₈Si₀.₂O₂.₄ on GaP", "family": "amorphous insulators on silicon, germanium and other cubic channels", "design": {"channel": "GaP", "host": "Nb", "guest": "Si", "share": 0.2, "nitrogen": 0}, "what": "one cell of amorphous Nb₀.₈Si₀.₂O₂.₄", "formula": "Nb24O72Si6", "method": "Quenched from the melt with the learned potential PET-MAD, which also gave the vibrations, and relaxed with its cell in r²SCAN (our DFT code). The gap with vibrations is from one snapshot, so its difference from the gap at rest is noisy. A gap is at Γ. It passes over one filled level for every 20 anions, and up to as many empty ones that are spread over fewer than ten atoms. The number of empty levels that are passed over is 0 in r²SCAN, 0 in HSE06, and in dielectric-dependent PBE0 0 at rest and 2 in the snapshot. So those four gaps may not all end on the same level. With no empty level passed over in each, and the same filled ones, the gaps would be 3.63, 4.67, 5.55 and 4.88 eV. Our DFT code is version 0.2.0, and VASP is version 6.6.1, in our patched build r10. PET-MAD gives forces in two ways, as the gradient of its energy and by a quicker direct prediction, which needn't agree with it. This cell was quenched with the gradient, and the glasses in the method's own check against measurements with the direct forces. The optical permittivity is from r²SCAN in VASP.", "check_against_measurements": {"summary": "This method failed its check, against internal photoemission from one group on 12 channels and photoemission from seven groups on silicon. Between channels, a change in the insulator's conduction edge over the channel's valence edge was 0.68 eV off (root mean square), where 0.5 was allowed and predicting no change gives 0.70. A change of insulator was 0.69 eV off for electrons, against 0.64, and 0.87 for holes, against 0.92. Without silica, both were about twice as far off as predicting no change. Against internal photoemission, the conduction edges of insulators other than silica lay 0.5 eV too low on silicon, on average, and 0.5 eV too high on germanium. Barriers for holes were 0.7 eV too high on average, and Al₂O₃'s and HfO₂'s on silicon 0.9 to 2.3 eV too high. Nine of the alloy channels weren't compared, SiGe among them. The channel's gap, which the barrier for electrons subtracts, is unchecked, as are the density, the permittivity and the bonds.", "properties": {}}, "caveats": ["By our own rule, a cell is partly crystallised if its cations' strongest Bragg peak is over half a perfect crystal's. Glassy ones have 0.15 to 0.4 of it, and some lie between.", "The hybrid's gaps of these glasses can miss those of real films by about 2 eV either way. Silica's is 9.9 eV against a measured 8.9 (Afanas'ev and Stesmans, 2000)."], "quench_ps": 13.8, "partly_crystallised": false, "density_g_cm3": 3.635, "optical_permittivity_zz": 3.807, "gap_ev": {"r2scan": 3.628, "hse06": 4.669, "dielectric_dependent_pbe0": 5.551, "dielectric_dependent_pbe0_with_vibrations": 5.167}, "cations": {"Nb": {"anions_around": 5.125, "median_bond_angstrom": 1.931}, "Si": {"anions_around": 4.0, "median_bond_angstrom": 1.623}}, "largest_force_left_ev_angstrom": 0.051, "structure_from_learned_potential": {"lattice_angstrom": [[11.781, 0.0, 0.0], [0.0, 11.781, 0.0], [0.0, 0.0, 11.781]], "sites_fractional": [["O", 0.1085, 0.0239, 0.209], ["O", 0.6451, 0.5529, 0.7407], ["O", 0.2276, 0.2866, 0.5821], ["O", 0.3091, 0.9718, 0.2813], ["Nb", 0.6518, 0.3565, 0.2256], ["Si", 0.5257, 0.4775, 0.4686], ["O", 0.7489, 0.2662, 0.132], ["Nb", 0.4294, 0.9851, 0.3795], ["O", 0.0834, 0.4468, 0.7501], ["O", 0.4023, 0.7656, 0.1527], ["Nb", 0.687, 0.8323, 0.9656], ["O", 0.288, 0.3691, 0.3589], ["O", 0.172, 0.5305, 0.5648], ["O", 0.2812, 0.6585, 0.3365], ["O", 0.6447, 0.7249, 0.5806], ["Nb", 0.7212, 0.946, 0.2577], ["Nb", 0.6827, 0.8561, 0.6929], ["Nb", 0.8886, 0.7568, 0.3806], ["O", 0.661, 0.5083, 0.1978], ["Nb", 0.4146, 0.1987, 0.8398], ["O", 0.5485, 0.8989, 0.6322], ["O", 0.6226, 0.7812, 0.8306], ["O", 0.8481, 0.2889, 0.5378], ["Nb", 0.0483, 0.482, 0.0968], ["O", 0.6378, 0.4373, 0.9983], ["O", 0.3553, 0.0208, 0.517], ["O", 0.5074, 0.2925, 0.1727], ["O", 0.2826, 0.1768, 0.2037], ["O", 0.8486, 0.4704, 0.668], ["O", 0.7641, 0.1525, 0.7119], ["O", 0.4243, 0.5431, 0.1525], ["O", 0.4958, 0.5664, 0.922], ["O", 0.9673, 0.6757, 0.2889], ["Nb", 0.7537, 0.5807, 0.6128], ["O", 0.0099, 0.8623, 0.0884], ["O", 0.1751, 0.5055, 0.1884], ["O", 0.4656, 0.3529, 0.8032], ["O", 0.6383, 0.7067, 0.0552], ["O", 0.2236, 0.6147, 0.7638], ["O", 0.8394, 0.6462, 0.4879], ["O", 0.9596, 0.2378, 0.3026], ["Nb", 0.5587, 0.566, 0.0653], ["Nb", 0.8357, 0.2995, 0.6919], ["Nb", 0.4866, 0.7424, 0.5518], ["O", 0.5712, 0.1445, 0.8317], ["O", 0.1877, 0.7263, 0.098], ["O", 0.762, 0.0845, 0.3252], ["Si", 0.1188, 0.5619, 0.6887], ["O", 0.7301, 0.929, 0.1023], ["Nb", 0.0981, 0.317, 0.8463], ["Si", 0.0622, 0.7439, 0.0449], ["O", 0.0635, 0.7478, 0.9076], ["O", 0.7347, 0.8062, 0.3332], ["O", 0.3945, 0.1845, 0.9817], ["O", 0.4585, 0.8372, 0.4216], ["O", 0.0121, 0.2317, 0.9601], ["O", 0.3433, 0.075, 0.7494], ["O", 0.5287, 0.916, 0.0034], ["Nb", 0.9452, 0.763, 0.7966], ["Nb", 0.8509, 0.204, 0.394], ["O", 0.443, 0.6688, 0.6909], ["O", 0.2234, 0.873, 0.7685], ["O", 0.9765, 0.258, 0.7461], ["Nb", 0.271, 0.4077, 0.5157], ["O", 0.9692, 0.9038, 0.742], ["O", 0.5187, 0.3982, 0.3552], ["O", 0.9416, 0.3703, 0.1119], ["O", 0.1183, 0.4325, 0.9675], ["Nb", 0.9602, 0.9636, 0.5789], ["O", 0.7332, 0.3173, 0.3522], ["O", 0.9296, 0.0859, 0.4914], ["O", 0.3656, 0.7701, 0.9113], ["O", 0.7111, 0.9703, 0.8302], ["O", 0.7157, 0.3491, 0.7983], ["O", 0.8077, 0.7197, 0.7117], ["O", 0.9876, 0.6268, 0.0667], ["Si", 0.7043, 0.1095, 0.8289], ["O", 0.9079, 0.9168, 0.2754], ["O", 0.2362, 0.2593, 0.828], ["Nb", 0.3887, 0.8652, 0.0366], ["O", 0.9888, 0.8439, 0.4838], ["Si", 0.2407, 0.0461, 0.1846], ["O", 0.6521, 0.4868, 0.5226], ["O", 0.8351, 0.7894, 0.9235], ["O", 0.3351, 0.821, 0.6094], ["O", 0.5657, 0.9787, 0.2846], ["O", 0.7983, 0.9295, 0.605], ["Nb", 0.3166, 0.7401, 0.7618], ["Nb", 0.3934, 0.2712, 0.2816], ["Si", 0.9883, 0.9657, 0.1754], ["Nb", 0.8801, 0.2108, 0.0522], ["O", 0.7847, 0.1585, 0.9337], ["Nb", 0.2899, 0.632, 0.1949], ["O", 0.9191, 0.0723, 0.1166], ["O", 0.1205, 0.0122, 0.6096], ["O", 0.4844, 0.6109, 0.4584], ["O", 0.4485, 0.1603, 0.3707], ["O", 0.2825, 0.9861, 0.0675], ["Nb", 0.5914, 0.4446, 0.8399], ["O", 0.4275, 0.4246, 0.5536], ["Nb", 0.269, 0.9781, 0.6503], ["O", 0.0226, 0.659, 0.6937]]}, "structure_after_r2scan": {"lattice_angstrom": [[11.441, 0.123, 0.057], [0.123, 11.606, -0.542], [0.057, -0.542, 12.241]], "sites_fractional": [["O", 0.1263, 0.0245, 0.2176], ["O", 0.6425, 0.5542, 0.7501], ["O", 0.2301, 0.222, 0.5638], ["O", 0.3434, 0.9594, 0.2554], ["Nb", 0.654, 0.3712, 0.2445], ["Si", 0.5012, 0.4662, 0.4877], ["O", 0.7481, 0.2882, 0.1391], ["Nb", 0.4445, 0.9768, 0.3747], ["O", 0.0646, 0.4881, 0.7944], ["O", 0.4347, 0.7364, 0.1212], ["Nb", 0.6905, 0.8316, 0.9656], ["O", 0.2754, 0.3505, 0.3669], ["O", 0.1258, 0.4615, 0.5799], ["O", 0.2931, 0.7095, 0.3123], ["O", 0.6358, 0.7204, 0.5821], ["Nb", 0.7532, 0.9497, 0.2513], ["Nb", 0.6702, 0.8545, 0.7021], ["Nb", 0.8753, 0.7049, 0.3768], ["O", 0.6549, 0.523, 0.2126], ["Nb", 0.4091, 0.2069, 0.8356], ["O", 0.5323, 0.902, 0.6496], ["O", 0.6233, 0.7762, 0.8348], ["O", 0.7996, 0.2623, 0.5593], ["Nb", 0.0282, 0.5143, 0.1305], ["O", 0.6518, 0.4609, 0.0049], ["O", 0.3532, 0.008, 0.5027], ["O", 0.519, 0.2858, 0.1851], ["O", 0.2994, 0.1695, 0.1978], ["O", 0.8471, 0.4657, 0.6612], ["O", 0.788, 0.1445, 0.74], ["O", 0.4272, 0.5306, 0.1611], ["O", 0.4921, 0.5778, 0.9425], ["O", 0.9484, 0.6092, 0.2696], ["Nb", 0.7423, 0.5726, 0.6216], ["O", 0.0375, 0.8842, 0.0583], ["O", 0.1723, 0.5299, 0.1976], ["O", 0.4726, 0.3621, 0.8152], ["O", 0.6625, 0.7125, 0.0547], ["O", 0.2316, 0.6054, 0.7166], ["O", 0.8187, 0.613, 0.4779], ["O", 0.9889, 0.2586, 0.3851], ["Nb", 0.5618, 0.5828, 0.0827], ["Nb", 0.8364, 0.296, 0.7069], ["Nb", 0.476, 0.7453, 0.5456], ["O", 0.5719, 0.1504, 0.828], ["O", 0.213, 0.7356, 0.0725], ["O", 0.7843, 0.1032, 0.2991], ["Si", 0.1044, 0.5496, 0.6888], ["O", 0.7317, 0.94, 0.1035], ["Nb", 0.0946, 0.35, 0.8646], ["Si", 0.0824, 0.7536, 0.019], ["O", 0.0821, 0.7451, 0.8852], ["O", 0.7606, 0.7976, 0.3206], ["O", 0.3803, 0.1837, 0.9678], ["O", 0.4821, 0.829, 0.4204], ["O", 0.9917, 0.2542, 0.9481], ["O", 0.3362, 0.0931, 0.7298], ["O", 0.5254, 0.9077, 0.0024], ["Nb", 0.9487, 0.7682, 0.787], ["Nb", 0.8506, 0.2142, 0.4126], ["O", 0.4447, 0.6915, 0.6932], ["O", 0.2215, 0.8964, 0.7533], ["O", 0.9916, 0.2828, 0.7408], ["Nb", 0.2479, 0.3572, 0.5203], ["O", 0.9657, 0.9023, 0.7284], ["O", 0.5128, 0.3919, 0.3685], ["O", 0.9445, 0.3796, 0.1302], ["O", 0.1061, 0.4457, 0.9985], ["Nb", 0.9421, 0.9475, 0.5657], ["O", 0.7511, 0.3385, 0.3583], ["O", 0.9019, 0.0614, 0.4834], ["O", 0.3516, 0.7747, 0.89], ["O", 0.7087, 0.9682, 0.8358], ["O", 0.7324, 0.3623, 0.8165], ["O", 0.8039, 0.7172, 0.7077], ["O", 0.9984, 0.6536, 0.0595], ["Si", 0.7068, 0.1096, 0.8407], ["O", 0.925, 0.9227, 0.2443], ["O", 0.2389, 0.2948, 0.8296], ["Nb", 0.3853, 0.8461, 0.0258], ["O", 0.9663, 0.8155, 0.4662], ["Si", 0.2592, 0.0374, 0.1802], ["O", 0.6285, 0.4778, 0.542], ["O", 0.8461, 0.7957, 0.9156], ["O", 0.3182, 0.8166, 0.5905], ["O", 0.5974, 0.9731, 0.3144], ["O", 0.7824, 0.9206, 0.6103], ["Nb", 0.3012, 0.7482, 0.7425], ["Nb", 0.4012, 0.2639, 0.2876], ["Si", 0.0075, 0.98, 0.1586], ["Nb", 0.881, 0.2256, 0.0543], ["O", 0.7714, 0.1572, 0.954], ["Nb", 0.2977, 0.6401, 0.1838], ["O", 0.9469, 0.0965, 0.1136], ["O", 0.1046, 0.0005, 0.5912], ["O", 0.452, 0.5974, 0.4733], ["O", 0.4514, 0.1528, 0.3713], ["O", 0.2836, 0.9766, 0.058], ["Nb", 0.5914, 0.4613, 0.8555], ["O", 0.4029, 0.4047, 0.5599], ["Nb", 0.2601, 0.9871, 0.6335], ["O", 0.0199, 0.6595, 0.6746]]}, "run_times": ["r²SCAN and HSE06 on the channel's crystal in our DFT code (8 atoms): 15 s on 16 vCPUs (AMD EPYC).", "melt and quench of the insulator on the channel with PET-MAD, 10 runs (219 atoms): 562 to 2,182 s each on 16 vCPUs (AMD EPYC, Intel Xeon).", "r²SCAN relaxation of the stack in our DFT code, 10 runs (219 atoms): 243 to 984 s each on 16 vCPUs (AMD EPYC, Intel Xeon).", "melt, quench and vibrations of the glass with PET-MAD, on its energy's gradient, 6 runs (102 atoms): 3,851 to 4,042 s each on 4 vCPUs (AMD EPYC).", "r²SCAN relaxation of the glass in our DFT code, 6 runs (102 atoms): 176 to 1,251 s each on 16 vCPUs (AMD EPYC, Intel Xeon).", "levels of the glass in our DFT code, once with HSE06 and twice with dielectric-dependent PBE0, 6 runs (102 atoms): 224 to 452 s each on 16 vCPUs (AMD EPYC, Intel Xeon)."]}